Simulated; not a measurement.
{"formula": "SrNi5As3", "space_group": "Cmcm", "property": "electric field gradients and quadrupole couplings", "method": {"name": "r²SCAN", "program": "our DFT code", "known_error": "In our tests on 74 crystals, 83 quadrupole couplings of various elements lay typically 10% from the measured ones, and within 25% four times in five, though small ones can be far off."}, "notes": ["The gradients are for atoms at rest. Vzz is the tensor's principal value of largest size. A coupling is the size of eQVzz/h, for the isotope's tabulated quadrupole moment Q (Stone, IAEA, INDC(NDS)-0833, 2021). A site's number counts its element's sites in the structure's order."], "caution": "Some of these results are doubtful; see the notes after them.", "structure": {"cell": {"a": 3.731, "b": 12.141, "c": 11.845}, "sites": [["Sr", "4c", 0, 0.1649, 0.25], ["Ni", "4a", 0, 0, 0], ["Ni", "8f", 0, 0.1927, 0.5669], ["Ni", "8f", 0, 0.4526, 0.1445], ["As", "4c", 0, 0.8874, 0.25], ["As", "8f", 0, 0.3786, 0.5401]], "relaxed_in": "r²SCAN", "starting_structure": "a calculated one from the Materials Project"}, "values": {"sites": {"Sr": {"Vzz_1e21_V_per_m2": 1.53, "asymmetry": 0.2, "isotope": "87Sr", "quadrupole_coupling_size_MHz": 11.2, "highest_NQR_line_MHz": 1.87}, "Ni1": {"Vzz_1e21_V_per_m2": -3.12, "asymmetry": 0.7, "isotope": "61Ni", "quadrupole_coupling_size_MHz": 12.2, "highest_NQR_line_MHz": 6.59}, "Ni2": {"Vzz_1e21_V_per_m2": -0.93, "asymmetry": 0.98, "isotope": "61Ni", "quadrupole_coupling_size_MHz": 3.64, "highest_NQR_line_MHz": 2.09}, "Ni3": {"Vzz_1e21_V_per_m2": 1.16, "asymmetry": 0.86, "isotope": "61Ni", "quadrupole_coupling_size_MHz": 4.55, "highest_NQR_line_MHz": 2.54}, "As1": {"Vzz_1e21_V_per_m2": -3.07, "asymmetry": 0.08, "Vzz_axis": "along a", "isotope": "75As", "quadrupole_coupling_size_MHz": 23.1, "highest_NQR_line_MHz": 11.6}, "As2": {"Vzz_1e21_V_per_m2": -1.52, "asymmetry": 0.98, "isotope": "75As", "quadrupole_coupling_size_MHz": 11.4, "highest_NQR_line_MHz": 6.57}}}, "ground_state": {"method": "r²SCAN", "program": "our DFT code", "energy_above_hull_meV_per_atom": 0, "magnetic_order": "none"}, "notes_on_the_results": {"notes": ["By Löwdin's projections, As1's p orbital along the axis of Vzz holds 1.31 electrons, and the two across it 1.29 each on average; As2's p orbital along the axis of Vzz holds 1.28 electrons, and the two across it 1.31 each on average. These counts move charge from anions to cations, so they compare only between sites with like neighbours, and to about 0.03 electron. In our tests an imbalance of under 0.2 electron followed the gradient poorly.", "The gradient at Ni1, Ni2 and Ni3 is less sure than the known error says. In our repeats of gradients over 0.3 × 10²¹ V/m² that passed our other checks, our DFT code's and VASP's sizes differed by over a quarter at 17 of 48 sites of Ni and 12 of 44 of Ir, against 4% of all others.", "At Sr, Ni1, Ni2 and Ni3, a coarser mesh of k-points may change the gradient by up to a quarter, or by 0.04 × 10²¹ V/m² where it is small.", "Where the asymmetry is near 1, Vzz's sign and axis say little."]}, "run_times": {"this_property": ["Our DFT code, r²SCAN single point with electric field gradients, 2 runs (18 atoms): 21 s (324 k-points) and 45 s (768 k-points) on 16 vCPUs (AMD EPYC).", "Our DFT code, r²SCAN single point (18 atoms, 324 k-points): 35 s on 16 vCPUs (AMD EPYC).", "Together these used 27 vCPU-minutes."]}}